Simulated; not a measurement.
{"formula": "Rb3Sc2CrTe6", "space_group": "C2/m", "property": "magnetic ground state among collinear orders", "method": {"name": "r²SCAN+rVV10", "program": "dft", "known_error": "On insulators without a U in our tests, it told rightly whether a magnet has a net moment or is an antiferromagnet in 124 of 135, missed measured ordered moments by 0.4 μB on average, and gave an order to 9 of 22 that really have none. Its competing phases and elements may have used any of our builds. Put on one zero, their energies agreed within 0.13 meV per atom in nine of ten, but about one magnetic run in fifty ended in another state."}, "notes": ["The moments are spins alone, and a site's is that within a sphere whose radius is about 0.4 of its atom's shortest bond.", "A label such as Te1 counts that element's sites, in the structure's order.", "The values with spin–orbit coupling rest on a further run, with no atom moved and the spins started along c. All the others leave it out.", "Without a U, the gap in r²SCAN+rVV10 of a compound with moments on an open d shell can be several times too narrow.", "With spin–orbit coupling a gap in r²SCAN+rVV10 is usually too narrow, so it needn't be nearer the real one than the gap without."], "caution": "Some of these results are doubtful; see the notes after them.", "structure": {"cell": {"a": 7.356, "b": 12.743, "c": 8.709, "beta": 106.39}, "sites": [["Rb", "2a", 0, 0, 0], ["Rb", "4g", 0, 0.328, 0], ["Sc", "4h", 0, 0.166, 0.5], ["Cr", "2d", 0, 0.5, 0.5], ["Te", "4i", 0.2429, 0, 0.6881], ["Te", "8j", 0.2218, 0.34, 0.6857]], "relaxed_in": "r²SCAN+rVV10", "starting_structure": "a calculated one from the Alexandria database"}, "values": {"magnetic_order": "ferromagnetic", "kind_of_order_is_decided_in_this_method": false, "net_moment_μB_per_formula_unit": 3.0, "magnetisation_T": 0.089, "site_moments_μB": {"Cr": 3.23, "Te1": -0.05, "Te2": -0.05}, "with_spin_orbit": {"sizes_of_spin_moments_μB": {"Cr": 3.24}, "net_spin_moment_μB_per_formula_unit": 3.01}, "without_it_on_the_same_k_points": {"sizes_of_spin_moments_μB": {"Cr": 3.23}, "net_spin_moment_μB_per_formula_unit": 3.0}, "list_of_orders": [{"order": "spins opposed in none of the Cr–Cr pairs at 7.36 Å and all at 8.71 Å", "energy_meV_per_magnetic_atom": 0.0}, {"order": "parallel spins", "energy_meV_per_magnetic_atom": 0}, {"order": "spins opposed in 2/3 of the Cr–Cr pairs at 7.36 Å and all at 8.71 Å", "energy_meV_per_magnetic_atom": 3.8}, {"order": "spins opposed in 2/3 of the Cr–Cr pairs at 7.36 Å and none at 8.71 Å", "energy_meV_per_magnetic_atom": 3.8}]}, "ground_state": {"method": "r²SCAN+rVV10", "program": "dft", "energy_above_hull_meV_per_atom": 18}, "notes_on_the_results": {"notes": ["By their coarse meshes of k-points, the list's energies can be several meV off.", "The magnetic order is undecided, since the lowest states are too close to rank with confidence. One of them has opposed spins and no net moment, and the values are for another.", "This is the lowest state found from seven collinear starts. The list's distances and energies, per Cr, are from rougher runs with fewer k-points, on the structure relaxed from parallel spins. With the full k-points, and relaxed only where that promised a gain, the best other state lies within 0.1 meV per Cr of it. The gap depends on the order: in r²SCAN+rVV10 and on the same k-points, another state, with opposed spins and no net moment, has a gap that is 0.07 eV wider. The list leaves out further states, from +4.2 up."]}}